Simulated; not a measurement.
{"formula": "TiP2O7", "space_group": "Pa-3", "property": "Seebeck coefficient against doping and temperature", "of": {"carriers": "electrons"}, "method": {"name": "Boltzmann equation at a constant relaxation time, on r²SCAN's bands with spin–orbit coupling", "program": "The DFT code and BoltzTraP2 26.3.1", "known_error": "In our only tests with gaps over 1 eV in r²SCAN, on three oxides and TiCoSb, whose gaps reach 2.2 eV, it fell short of all 14 measured coefficients, typically by a third. Our checks add no k-points between the lines that a note describes, so a value can occasionally be off by several times what they show, above all where many bands cross near an edge, as in a supercell."}, "notes": ["Each mass is that of one parabolic band with as many electrons and the same conductivity or Seebeck coefficient.", "While one sign of carrier conducts, the coefficient depends on how the relaxation time changes with energy, and not on its length. The second set of values has scattering in proportion to the density of states, which in doped crystals missed measurements by more, nearly always falling short, and sometimes had the wrong sign.", "Doping only moves the Fermi level in the static crystal's bands, which is crude at 10²¹ per cm³. Phonon drag and polarons are left out, and whether the crystal can be so doped or so heated isn't calculated.", "The remaining notes are on the crystal's structure and ground state.", "A real form can lie above another if it is made at high pressure or temperature. DFT can also misrank two forms, as r²SCAN puts rutile above anatase, and hcp Co above bcc.", "In a wide-gap oxide of Ti, V, Nb, Ta, Mo or W, the gap in r²SCAN is typically 0 to 15% below the measured edge of absorption, by our tests."], "caution": "Some of these results are doubtful; see the notes after them.", "structure": {"cell": {"a": 8.142}, "sites": [["Ti", "4a", 0, 0, 0], ["P", "8c", 0.3883, 0.3883, 0.3883], ["O", "4b", 0.5, 0.5, 0.5], ["O", "24d", 0.0583, 0.7129, 0.4147]], "relaxed_in": "r²SCAN", "starting_structure": "a calculated one from the Materials Project"}, "values": {"net_doping_per_cm3": [1e+18, 1e+19, 1e+20, 1e+21], "seebeck_coefficient_microvolt_per_K": {"300 K": [-640, -442, -249, -89], "600 K": [-732, -534, -337, -150], "900 K": [-783, -585, -387, -193]}, "seebeck_coefficient_with_scattering_by_density_of_states_microvolt_per_K": {"300 K": [-573, -376, -186, -30], "600 K": [-669, -471, -274, -87], "900 K": [-728, -529, -331, -137]}, "conductivity_over_relaxation_time_1e18_per_ohm_m_s": {"300 K": [0.016, 0.16, 1.5, 12], "600 K": [0.0097, 0.097, 0.94, 7.6], "900 K": [0.0058, 0.057, 0.57, 4.9]}, "fermi_level_above_the_conduction_band_bottom_eV": {"300 K": [-0.12, -0.06, 0.0, 0.09], "600 K": [-0.33, -0.21, -0.08, 0.05], "900 K": [-0.56, -0.38, -0.2, -0.01]}, "conductivity_mass_in_electron_masses": {"300 K": [1.8, 1.8, 1.8, 2.4], "600 K": [2.9, 2.9, 3.0, 3.7], "900 K": [4.9, 4.9, 5.0, 5.8]}, "seebeck_mass_in_electron_masses": {"300 K": [3.1, 3.1, 3.1, 3.1], "600 K": [3.2, 3.2, 3.2, 3.0], "900 K": [3.1, 3.1, 3.1, 3.0]}, "highest_power_factor_over_relaxation_time_1e10_W_per_m_K2_s": {"300 K": 12, "600 K": 18, "900 K": 18}, "doping_at_that_power_factor_per_cm3": {"300 K": 3e+20, "600 K": 6e+20, "900 K": 1e+21}, "seebeck_coefficient_at_that_power_factor_microvolt_per_K": {"300 K": -157, "600 K": -185, "900 K": -193}, "gap_of_these_bands_eV": 3.29}, "ground_state": {"method": "r²SCAN", "program": "dft", "energy_above_hull_meV_per_atom": 26, "magnetic_order": "none"}, "notes_on_the_results": {"notes": ["The bands have a gap of 3.29 eV, against a gap of 3.29 eV without spin–orbit coupling.", "Within 0.3 eV of their bottom, the conduction bands have minima at Γ (one valley, shared by 3 bands), at R (one valley, shared by 3 bands, 0.21 eV higher), at Γ (one valley, shared by 3 bands, 0.24 eV higher) and at R (one valley, 0.25 eV higher). Valleys with a barrier of under 15 meV between them count as one. Where two bands cross, the interpolation can make the crossing look like a valley.", "The sums count the calculated bands' states within 1.2 eV of the band edges, with BoltzTraP2's limit on the Fermi function's argument (fd._FD_XMAX) set to 60. For the second set, our script finds the mean squared velocity at each energy in bins of 0.005 meV, on up to eight randomly shifted k-meshes.", "BoltzTraP2 interpolated the bands from 126 k-points that symmetry leaves distinct, and misses further points near the edges by about 1 meV. The crystal's lattice planes lie up to 8.1 Å apart, so each k-point near a band edge was put on a line of 20 across the zone, at right angles to those planes. As a check, the sums were repeated with lines of half as many, with other random shifts. That changes the given tables of Seebeck coefficients and conductivities by 1% or less, with a coefficient's size taken as at least 86 μV/K and at most 500.", "The highest power factor is sought among the dopings of 10¹⁷ to 10²¹ per cm³ that give the coefficient the carriers' own sign, and leave the Fermi level within 0.5 eV of the gap. At 900 K it is still rising at one of those limits.", "The remaining notes are on the crystal's structure and ground state.", "The crystal lies 26 meV per atom above another structure of this formula, one built by analogy with a form of TiAs₂O₇, in space group P2_1/c."]}, "run_times": {"this_property": ["r²SCAN+SOC single point with band energies, 2 runs (40 atoms, 3×3×3 k-mesh): 18 s (bands at 11 k-points) and 57 s (bands at 42 k-points) on 16 vCPUs (AMD EPYC).", "r²SCAN+SOC single point with band energies (40 atoms, 3×3×3 k-mesh, bands at 111 k-points): 2.6 min on 16 vCPUs (Intel Xeon).", "BoltzTraP2, band interpolation and Boltzmann transport, 2 runs (40 atoms, 30 bands): 12 s (126 irreducible k-points) and 15 s (56 irreducible k-points) on 4 vCPUs (AMD EPYC).", "BoltzTraP2, band interpolation and search for valleys (40 atoms, 30 bands, 21 irreducible k-points): 2 s on 4 vCPUs (Intel Xeon).", "Together these used 63 vCPU-minutes."]}}